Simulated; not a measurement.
{"formula": "CaPdVO5", "space_group": "P-1", "property": "lattice thermal conductivity", "of": {"temperature_K": 300}, "method": {"name": "the phonons' Boltzmann equation with three-phonon, four-phonon and isotope scattering but none by spins, and wave-like tunnelling between branches, on forces from r²SCAN", "program": "The DFT code, phono3py 4.13 and FourPhonon 1.3, with our own scripts for the force constants", "known_error": "In our test of r²SCAN near 300 K on 44 crystals that are bonded in three dimensions, it lay typically 13% above single crystals' measured values and 50% above polycrystals', and one in ten was off by a factor of 2. None of those was a metal or a magnet, or held hydrogen."}, "notes": ["The crystal is taken as perfectly ordered, and any mixing of its elements on one kind of site, as in a solid solution, would usually lower the conductivity, and greatly if their masses differ widely.", "The conductivity is a mean over directions, for the perfect lattice as it is at 0 K, whether or not that survives to this temperature.", "The force constants were fitted to the forces in 70 randomly displaced supercells, without the long-range forces of Born charges, for which the crystal's gap in r²SCAN is too narrow.", "The forces are those of the antiferromagnetic state that was calculated, at 0 K. Heat that the spins carry is left out, and so is their scattering of phonons. That scattering would lower the lattice's part, above all where the spins are disordered. In our test at 300 K, MnF₂, MnO and MnTe, and NiO and Fe₂O₃ with a U, came out at 0.7 to 1.4 times their measured conductivities, but Cr₂O₃ at 3.4 times.", "The strongest bonds set the cubic forces' share, which says little of a loosely held atom.", "The carriers' medians are weighted by the heat that each mode carries, and that of the free path needn't be the product of the other two. These medians follow whichever modes still carry the heat, so more scattering can raise them.", "Branches are counted from the lowest at each wavevector.", "The phonons' mesh has 441 wavevectors, and a listed mode's share of the heat is that of all its equivalent wavevectors together. The modes nearest Γ also stand for the longer waves that the mesh misses, so their shares, and those of the lowest frequencies, depend on the mesh.", "Tunnelling between branches is in the conductivity, and is left out of the shares of the heat and of the medians.", "An element's sites are numbered in the order in which the structure lists them.", "The heat capacity and the diffusivity too are the vibrations' alone.", "Wavevectors q are in the reciprocal axes of the conventional cell.", "The remaining notes are on the crystal's structure and ground state.", "r²SCAN can choose the wrong magnetic order, or give one to a crystal that really has none."], "caution": "The crystal's structure or ground state is in some doubt; see the notes after the results.", "values": {"conductivity_W_per_m_K": 3.3, "conductivity_by_axis_W_per_m_K": {"a": 3.1, "b": 2.7, "c": 3.8}, "principal_conductivities_W_per_m_K": [2.5, 3.6, 3.8], "isotopically_pure_conductivity_W_per_m_K": 3.4, "conductivity_in_100_nm_grains_W_per_m_K": 2.7, "conductivity_by_axis_within_one_100_nm_grain_W_per_m_K": {"a": 2.6, "b": 2.3, "c": 3.2}, "frequency_below_which_heat_is_carried_in_100_nm_grains_cm-1": {"50%": 79, "90%": 441}, "percent_of_heat_by_the_lowest_three_branches_in_100_nm_grains": 58, "lattice_thermal_diffusivity_mm2_per_s": 1.3, "isochoric_heat_capacity_MJ_per_m3_K": 2.48, "heat_carriers": {"median_free_path_nm": 10, "median_speed_km_per_s": 2.9, "median_lifetime_ps": 3.6, "percent_of_heat_capacity_that_carries_half_the_heat": 1.4}, "frequency_below_which_heat_is_carried_cm-1": {"50%": 64, "90%": 314}, "percent_of_heat_by_frequency_cm-1": {"0 to 100": 66, "100 to 200": 19, "200 to 300": 5, "300 to 400": 2, "400 to 500": 1, "500 to 600": 3, "over 600": 4}, "percent_of_heat_by_branch": {"1": 21, "2": 30, "3": 15, "4": 3, "5": 3, "6": 2, "7 to 48": 27}, "modes_that_carry_the_most_heat": [{"branch": 2, "at": "q = (0, 0, 1/7)", "equivalent_wavevectors": 2, "frequency_cm-1": 25, "speed_km_per_s": 3.9, "lifetime_ps": 46, "percent_of_heat": 3.9}, {"branch": 1, "at": "q = (1/9, 0, 0)", "equivalent_wavevectors": 2, "frequency_cm-1": 20, "speed_km_per_s": 3.1, "lifetime_ps": 46, "percent_of_heat": 2.3}, {"branch": 2, "at": "q = (1/9, −1/7, 0)", "equivalent_wavevectors": 2, "frequency_cm-1": 26, "speed_km_per_s": 3.1, "lifetime_ps": 34, "percent_of_heat": 2.1}, {"branch": 3, "at": "q = (1/9, 0, 0)", "equivalent_wavevectors": 2, "frequency_cm-1": 41, "speed_km_per_s": 5.4, "lifetime_ps": 11, "percent_of_heat": 1.8}, {"branch": 3, "at": "q = (0, 0, 1/7)", "equivalent_wavevectors": 2, "frequency_cm-1": 41, "speed_km_per_s": 5.5, "lifetime_ps": 9.7, "percent_of_heat": 1.6}, {"branch": 2, "at": "q = (1/9, 0, 0)", "equivalent_wavevectors": 2, "frequency_cm-1": 24, "speed_km_per_s": 3.3, "lifetime_ps": 26, "percent_of_heat": 1.6}, {"branch": 2, "at": "q = (1/9, 0, −1/7)", "equivalent_wavevectors": 2, "frequency_cm-1": 30, "speed_km_per_s": 3.8, "lifetime_ps": 18, "percent_of_heat": 1.5}, {"branch": 2, "at": "q = (0, 1/7, 0)", "equivalent_wavevectors": 2, "frequency_cm-1": 24, "speed_km_per_s": 2.9, "lifetime_ps": 27, "percent_of_heat": 1.4}], "heat_capacity_weighted_anharmonic_linewidth_percent_of_frequency": 2.8, "cubic_forces_at_classical_thermal_displacements_percent_of_harmonic": 16, "four_phonon_percent_of_heat_carrying_phonons_scattering": 14, "tunnelling_percent_of_conductivity": 14}, "structure": {"cell": {"a": 5.681, "b": 6.022, "c": 6.915, "alpha": 107.04, "beta": 97.72, "gamma": 111.11}, "sites": [["Ca", "2i", 0.3541, 0.6986, 0.2341], ["Pd", "1a", 0, 0, 0], ["Pd", "1b", 0, 0, 0.5], ["V", "2i", 0.3284, 0.6583, 0.7459], ["O", "2i", 0.0694, 0.6502, 0.852], ["O", "2i", 0.085, 0.9125, 0.2418], ["O", "2i", 0.2862, 0.3588, 0.5925], ["O", "2i", 0.3704, 0.8475, 0.606], ["O", "2i", 0.3992, 0.2428, 0.0451]], "relaxed_in": "r²SCAN", "starting_structure": "a calculated one from the Alexandria database"}, "ground_state": {"method": "r²SCAN", "program": "dft", "energy_above_hull_meV_per_atom": 82, "magnetic_order": "antiferromagnetic", "kind_of_order_is_decided_in_this_method": false}, "notes_on_the_results": {"notes": ["The direction of the lowest principal value lies 23° from b.", "The conductivity would be 16% higher without four-phonon scattering, and 1% lower in the relaxation-time approximation.", "Our own correction for the longest sound waves, which phono3py's mesh samples poorly, gives 11% of the conductivity.", "The grains' walls are taken to scatter every phonon. The conductivity in grains includes 0.45 W/(m K) of tunnelling, which was calculated again with the walls' scattering added to the modes' widths. The values by axis within one grain include tunnelling.", "Tunnelling isn't calculated again for the mean values without four-phonon scattering and with one isotope of each element, but is held at 0.45 W/(m K).", "By the fitted force constants, the lowest optical mode at Γ is 86 cm⁻¹, with 64% of its kinetic energy on O (31% on O5 and 21% on O1), 25% on V and 11% on Ca; and the lowest mode of the waves that double the cell, at q = (0, 0, 1/2), is 56 cm⁻¹, with 42% of its kinetic energy on O (18% on O1), 24% on V, 20% on Pd (20% on Pd2) and 14% on Ca. A mode can be low because its atoms are heavy, so these shares needn't show which atom is held most loosely.", "A separate calculation of its harmonic spectrum, by frozen waves, found no imaginary mode at its own wavevectors.", "The remaining notes are on the crystal's structure and ground state.", "The crystal's relaxation began in space group C2/c with 16 atoms in the primitive cell, and didn't keep that symmetry.", "Against the structure on which the magnetic orders were first compared, the lowest one's relaxation strains the crystal by up to 6.0% and shifts atoms by up to 0.31 Å.", "Without a U, the gap in r²SCAN of a compound with moments on an open d shell can be several times too narrow."]}, "run_times": {"this_property": ["Drawing of randomly displaced supercells: 4 s on 4 vCPUs (Intel Xeon).", "r²SCAN single point, 73 runs (spin-polarised): from 91 s (96 atoms, 24 k-points) to 29 min (160 atoms, 40 k-points) on 16 vCPUs, summing to 7.4 h.", "r²SCAN single point (160 atoms, 40 k-points, spin-polarised): 12 min on 32 vCPUs (Intel Xeon).", "phono3py and FourPhonon, phonon Boltzmann transport with three-phonon scattering and randomly sampled four-phonon processes, after a fit of force constants to given forces (16 atoms, 441 three-phonon q-points): 10 min on 16 vCPUs (Intel Xeon).", "Together these used 128 vCPU-hours."]}}